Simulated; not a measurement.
{"formula": "CuNiF4", "space_group": "Cmmm", "property": "magnetic ordering temperature, exchange couplings and magnons", "method": {"name": "r²SCAN+U (U = 3 eV on Cu and 2.4 eV on Ni) fit to collinear orders' energies, with a classical Monte Carlo", "program": "The DFT code and UppASD 6.0.2", "known_error": "On oxides and fluorides with a U it was mostly too low, and came within a quarter of the measured ordering temperature for 7 of 9 in our first test but only 1 of 11 in a second, where it gave 0.1 to 2 times the measured one, and it was far too high for a ferromagnetic iodide."}, "notes": ["The couplings are from the energies of collinear orders, with the relaxed crystal held. 15 runs were made, in cells of up to 24 atoms. The k-meshes have 36 to 128 points.", "The Curie–Weiss temperature is much rougher than an ordering temperature, and can have the wrong sign where couplings compete.", "With a U the couplings and magnons may still be too strong. Classical spins order too low, which can hide that in the temperature.", "The remaining notes are on the crystal's structure and ground state.", "In our tests on five chlorides and bromides, the gap in r²SCAN with a U was up to 1.5 eV too narrow. We have tested no fluoride, whose gap may be several eV too narrow.", "r²SCAN+U can choose the wrong magnetic order, or give one to a crystal that really has none.", "Where Cu is beyond divalent, the gap and the moments can be false: r²SCAN with a U gave both to LaCuO₃, whose films are paramagnetic metals (Wang et al., arXiv:2504.07369, 2025)."], "caution": "Some of these results are doubtful; see the notes after them.", "values": {"curie_temperature_K": null}, "structure": {"cell": {"a": 6.387, "b": 6.599, "c": 3.166}, "sites": [["Cu", "2a", 0, 0, 0], ["Ni", "2c", 0.5, 0, 0.5], ["F", "4g", 0.2984, 0, 0], ["F", "4j", 0, 0.2027, 0.5]], "relaxed_in": "r²SCAN+U (U = 3 eV on Cu and 2.4 eV on Ni)", "starting_structure": "a calculated one from the Open Quantum Materials Database"}, "ground_state": {"method": "r²SCAN+U", "program": "dft", "energy_above_hull_meV_per_atom": 18, "magnetic_order": "ferrimagnetic"}, "notes_on_the_results": {"notes": ["Without a U, this fit gave KCuF₃ five times its measured temperature, so with spins on Cu none of the figures below is given as a value.", "They are fitted to E = −Σ J e·e over pairs of unit vectors, so a positive J favours parallel spins. There are 7 couplings, out to 5.6 Å, which take in those of longer bonds. Of the couplings, 2 are too small to tell from none, and taken as none. The fit has no separate term for one bond within that reach, at 5.58 Å, so its coupling is either missing or taken in by others. The model lacks a coupling between spins two steps apart along a row of neighbours, at 6.3 Å, which no order in a merely doubled cell can show. The fit misses the energies by 0.04 meV per spin, where those energies span 19 meV per spin. The spins are Cu 1.0 and Ni 2.0 μB, by the orders' net moments.", "The chief couplings in meV, each with the first atom's number of such neighbours and how their spins lie: Cu–Cu +0.22 (2 at 3.17 Å, parallel), −0.10 (8 at 5.58 Å, parallel); Ni–Ni −1.30 (2 at 3.17 Å, parallel); Cu–Ni −3.39 (4 at 3.56 Å, opposed), −1.30 (4 at 3.66 Å, opposed).", "All of one atom's couplings add up to: Cu +18.3, Ni +16.1 meV. In such a sum each counts as positive where it favours this order. In the model, parallel spins lie 19 meV per spin above this order, with the structure held.", "In the model this order is stable against every small turn, so no spiral, canting or other order lies lower. But the coupling that the model lacks, two steps along a row, can turn such an order into a spiral, and usually lowers the ordering temperature. So a spiral isn't ruled out for the crystal.", "In a classical Monte Carlo (UppASD) it orders at 48 K, against 67 K in mean field. The Curie–Weiss temperature is −66 K for these classical spins. In a ferrimagnet the Curie–Weiss temperature describes only the susceptibility far above the transition, and says little about the transition itself.", "Magnons, by UppASD's linear spin-wave theory without anisotropy: their band is 39 meV wide, and the stiffness D of ħω = Dq² is 121 meV Å², the geometric mean of three principal values that run from 64 to 270. That is an exchange stiffness A of 0.72 pJ/m.", "With the same couplings, quantum spins that all had one S would have mean-field and Curie–Weiss temperatures (S + 1)/S times as large as these classical ones. But the model's moments differ in size, and if the real spins do too, no such factor holds.", "The remaining notes are on the crystal's structure and ground state.", "Another structure of this formula, one built by analogy with a form of LiCoF₄, in space group P2_1/c, lies 17 meV per atom below the crystal."]}, "run_times": {"this_property": ["r²SCAN+U single point, 15 runs (spin-polarised): from 7 s (6 atoms, 128 k-points) to 28 s (24 atoms, 36 k-points) on 4 vCPUs (AMD EPYC), summing to 3.5 min.", "UppASD, classical Heisenberg Monte Carlo temperature scan with the model's ground state and spin waves (2 spins and 14 couplings per cell, supercells of some thousands of spins): 27 s on 16 vCPUs (AMD EPYC).", "Together these used 21 vCPU-minutes."]}}